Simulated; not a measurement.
{"material": "amorphous Hf₅₀Lu₃₉Si₁₁ oxynitride with 13% N", "nominal_atomic_percent": {"Hf": 18.55, "Lu": 14.47, "N": 8.18, "O": 54.72, "Si": 4.08}, "how_its_cells_were_made": "The learned potential PET-MAD-S 1.6 cooled 6 melts of about 97 atoms (starting temperature 4300 to 4500 K) at 95 to 99 K/ps, with its pressure corrected to DFT's, to 45% of their starting temperature, and then to 300 K in a few ps. VASP, in r²SCAN+rVV10 without spin, then relaxed each glass's atoms and volume at 0 K. Springs kept the hot anions from pairing. So fast a quench leaves more disorder than a real glass has, and the composition may really crystallise or unmix.", "cell": "Number 1 of 6. One cell's values scatter about the glass's.", "atoms_in_the_cell": {"Hf": 18, "Lu": 14, "N": 8, "O": 53, "Si": 4}, "structure": {"method": "A learned potential's quench, last relaxed in r²SCAN+rVV10 by our DFT code.", "cubic_cell_side_angstrom": 10.778, "positions_angstrom": {"Hf": [[8.14, 6.14, 7.63], [7.66, 3.29, 10.02], [5.57, 6.06, 9.83], [10.62, 1.21, 4.67], [9.46, 8.86, 6.3], [9.21, 1.07, 7.57], [7.84, 8.17, 0.31], [7.58, 2.39, 3.24], [2.2, 1.22, 0.52], [1.02, 6.85, 7.95], [8.28, 9.56, 3.14], [2.32, 5.92, 0.96], [2.16, 3.78, 3.27], [3.09, 1.34, 5.65], [1.24, 10.16, 8.07], [5.09, 10.56, 2.8], [0.23, 6.9, 4.07], [7.15, 5.73, 4.65]], "Lu": [[3.45, 5.14, 5.96], [6.55, 9.08, 8.29], [4.94, 7.13, 2.49], [8.35, 5.38, 1.88], [4.19, 1.53, 8.83], [1.95, 8.97, 2.33], [4.95, 3.6, 1.43], [3.67, 9.07, 10.06], [3.27, 8.66, 5.48], [6.47, 0.49, 0.18], [6.33, 3.39, 6.85], [9.85, 0.14, 0.2], [10.41, 4.33, 5.64], [6.33, 0.38, 5.8]], "N": [[6.07, 1.59, 2.23], [3.56, 5.23, 2.55], [9.62, 4.12, 10.56], [8.03, 10.25, 6.95], [7.52, 7.5, 6.16], [9.24, 6.74, 0.41], [6.57, 9.57, 4.24], [9.95, 2.29, 6.2]], "O": [[1.75, 0.73, 4.33], [5.25, 7.19, 4.73], [7.77, 2.33, 8.23], [0.99, 6.05, 10.05], [3.85, 10.69, 1.11], [3.9, 8.9, 3.28], [9.21, 9.29, 1.42], [5.62, 2.42, 10.22], [8.19, 4.71, 6.18], [0.88, 4.37, 1.6], [9.86, 5.9, 8.57], [2.43, 2.88, 9.78], [2.71, 10.3, 6.7], [6.6, 9.61, 1.64], [1.09, 10.38, 0.99], [7.09, 2.22, 5.15], [10.55, 0.5, 8.99], [5.58, 4.92, 5.68], [3.18, 3.24, 4.93], [6.79, 4.29, 3.2], [2.57, 0.19, 9.51], [3.05, 2.49, 1.87], [9.17, 3.32, 2.21], [3.21, 7.75, 0.95], [2.02, 8.45, 8.87], [1.0, 7.04, 2.2], [1.45, 8.48, 4.4], [2.22, 2.04, 7.42], [3.99, 5.2, 10.65], [3.87, 4.01, 7.83], [5.26, 10.47, 9.32], [7.46, 7.33, 9.14], [1.45, 5.35, 4.6], [9.57, 8.58, 4.27], [6.01, 7.25, 0.59], [4.84, 7.64, 8.92], [2.58, 6.99, 6.65], [4.49, 0.48, 4.56], [7.22, 6.98, 2.95], [6.82, 4.84, 8.56], [9.32, 5.62, 3.94], [0.26, 1.93, 0.86], [10.42, 6.75, 6.23], [5.31, 9.15, 6.47], [0.37, 3.02, 3.98], [8.96, 0.67, 3.49], [1.37, 4.61, 7.55], [7.91, 9.86, 9.95], [4.98, 1.62, 6.91], [10.68, 10.52, 6.3], [8.27, 1.64, 0.17], [10.58, 8.57, 7.96], [6.73, 4.63, 0.48]], "Si": [[6.24, 8.35, 5.37], [10.4, 3.4, 1.11], [2.34, 3.48, 8.23], [10.12, 5.73, 10.21]]}}, "density": {"method": "The volume that VASP's r²SCAN+rVV10 gave after the learned potential's quench.", "known_error": "It was 4% from the measured density (root mean square) in 45 oxide glasses and dense films.", "g_per_cm3": 8.93}, "thermal_conductivity": {"method": "Calculated by the harmonic theory of Allen and Feldman, in r²SCAN+rVV10 without spin, by our plane-wave PAW DFT code. That relaxed the cell's atoms again at its volume, to 0.003 eV/Å, and found its force constants by perturbation theory, at 500 eV and Γ. They were interpolated to 4×4×4 wavevectors, with the long-ranged forces of the Born charges. A mode's diffusivity sums its couplings to the others by the heat flux, and we gave that sum's delta function a Gaussian's standard deviation of 1.2 meV, which is four spacings of the lower half of the modes. The modes have Bose–Einstein statistics, and the structure is frozen at every temperature. Anharmonicity, the long free paths of sound waves, any electrons' heat and a film's interfaces are left out.", "known_error": "It usually reads low, and it failed its check on films. For about 55 bulk oxide glasses at room temperature, it gave a median 0.8 of the measured value, and 0.65 to 1.1 for eight in ten. About a quarter of those were measured as diffusivities, which we multiplied by our own heat capacities. For 19 oxide and nitride films the median was 0.8 too, but that range was 0.5 to 1.6, and it predicted the changes between one laboratory's films no better than assuming none. In–Zn and In–Ga–Zn oxides read 0.45 to 0.75, and no oxide of Hf or Zr could be checked. Other temperatures are nearly unchecked, and the cold values can be much lower still, as Si₃N₄'s was at 100 K.", "at_300_k_w_per_m_k": 0.712, "along_x_y_and_z_at_300_k_w_per_m_k": [0.682, 0.736, 0.718], "by_temperature_w_per_m_k": {"100 K": 0.375, "150 K": 0.497, "200 K": 0.592, "250 K": 0.662, "300 K": 0.712, "400 K": 0.775, "500 K": 0.81, "600 K": 0.831}}, "dielectric_response": {"method": "Perturbation theory in r²SCAN+rVV10 by our DFT code, on a shifted 2×2×2 mesh, with the ions' part from the harmonic modes at Γ. One soft mode can dominate that part in a cell.", "known_error": "These weren't themselves checked against measurements. In 356 oxide cells both constants were a median 2% above those of a method in VASP, whose static constant erred by about 25% against measured oxides. That one was 1.6 to 1.8 times too high for five of nine films with much La or Zr, and only 0.4 to 0.6 of the four highest measured constants, those of Nb₂O₅, SrTa₂O₆, LaLuO₃ and a bismuth borate.", "electronic_dielectric_constant": 4.31, "static_dielectric_constant": 16.7, "mean_born_charges_e": {"Hf": 4.79, "Lu": 3.66, "N": -2.85, "O": -2.43, "Si": 3.46}}, "run_times": ["r²SCAN+rVV10 relaxation, perturbation theory with a field and Allen–Feldman sums in our DFT code (97 atoms): 822 s on 16 vCPUs (AMD EPYC)."]}